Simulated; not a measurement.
{"formula": "OsS2", "space_group": "Pa-3", "property": "relaxed structure and ground state", "method": {"name": "r²SCAN-L", "program": "VASP 6.6.1", "in_general": "The crystal is relaxed with density functional theory in VASP, a plane-wave PAW code, using r²SCAN-L, a meta-GGA functional that takes the density's Laplacian in place of the orbitals' kinetic energy, with spin. DFT starts from a learned potential's guess (PET-MAD or PET-OMat) where that lies near the starting structure, and from the starting structure too where the guess goes far. A few collinear magnetic orders are tried wherever a moment survives, and the relaxation keeps the starting symmetry unless such an order lowers it. All this is at 0 K, for perfectly ordered crystals, without zero-point energy, spin–orbit coupling, a Hubbard U or long-range dispersion forces. VASP gives the energies, forces and stresses, and our own optimiser moves the atoms and the cell, with the stress corrected for the finite cutoff. With moments it converges badly in VASP at these settings. In our tests on 16 small magnets a tenth of its runs failed, and only four crystals had a result after four or more hours on 16 CPUs. Four elements that it doesn't take here converged in it to energies that seem too low by over 0.1 eV per atom, and a compound could do the same.", "caveats": ["In our tests this functional took one or more elements, which it isn't run on, to energies that seem too low by over 0.1 eV per atom. A compound could do the same."]}, "structure": {"cell": {"a": 5.672}, "sites": [["Os", "4a", 0, 0, 0], ["S", "8c", 0.3833, 0.3833, 0.3833]], "relaxed_in": "r²SCAN-L", "starting_structure": "a measured one from the Crystallography Open Database", "before_relaxation": {"space_group": "Pa-3", "cell": {"a": 5.619}, "sites": [["Os", "4a", 0, 0, 0], ["S", "8c", 0.3862, 0.3862, 0.3862]]}}, "values": {"volume_Å3_per_atom": 15.2, "density_g_per_cm3": 9.26, "formation_energy_eV_per_atom": -0.439, "band_gap_eV": 0.0, "magnetic_order": "none"}, "measured": ["Measured at an unlisted temperature: a = 5.619 Å (Stingl et al., Zeitschrift für Kristallographie, 1992; COD 9008419). The relaxed volume is 2.9% larger. In the measured cell, the relaxed fractional coordinates put every atom within 0.03 Å of its measured place."], "notes_on_the_results": {"notes": ["Relaxed OsS₂: space group Pa-3, 12 atoms in the primitive cell, 15.20 Å³ per atom, 9.26 g/cm³", "Neighbours: Os has 6 S at 2.37 Å [OsS₆ octahedron, angles 86 to 94°]. S has 1 S at 2.29 Å and 3 Os at 2.37 Å.", "Formation energy: −0.439 eV per atom, from hcp Os (space group P6_3/mmc) and orthorhombic S₈ (space group Fddd).", "Magnetism: no moments. No lower state came from starting with parallel spins.", "Band gap (r²SCAN-L): none, as the valence and conduction bands overlap, by at least 0.10 eV. The density of states at the Fermi level, averaged over about 0.1 eV, is 0.03 per eV per atom."]}, "run_times": {"this_calculation": ["VASP, r²SCAN-L single point, 4 runs (12 atoms): from 1.9 min (128 k-points, light settings) to 2.9 min (250 k-points) on 4 vCPUs (AMD EPYC), summing to 9.8 min.", "The learned potential PET-OMat, finite-difference Hessian to precondition DFT's relaxation (12 atoms): 13 s on 4 vCPUs (Intel Xeon).", "VASP, r²SCAN-L relaxation (12 atoms, 108 k-points, 3 steps): 1.8 min on 16 vCPUs (Intel Xeon).", "VASP, r²SCAN-L single point with band energies (12 atoms, 250 k-points, bands at 198 k-points): 4.9 min on 16 vCPUs (AMD EPYC).", "Together these used 2.4 vCPU-hours."]}}